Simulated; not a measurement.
{"formula": "Sr3Cu3Zn8", "space_group": "Immm", "property": "Bader charges", "method": {"name": "r²SCAN, with Bader's analysis of the density", "program": "our DFT code", "known_error": "In our tests on over 100 crystals, our DFT code's and VASP's mean charges of an element differed by 0.01 e in the median, and by about 0.3 e at most, in perchlorates, where our DFT code's match a calculation with all the electrons."}, "notes": ["Sites are numbered by element in the order of the structure's list, and are given only where an element's atoms differ by 0.05 e or more.", "A Bader charge is not an oxidation state: in a salt it's usually smaller, and in an alloy it also counts how the atoms share the space.", "Our own script averages the atoms' charges, and gives any maximum of the density on a bond between two like atoms of a non-metal or metalloid to those atoms.", "Electrons between the atoms, as in an electride, count as an atom's unless the density has a maximum there."], "values": {"mean_charges_e": {"Sr": 1.35, "Cu": -0.47, "Zn": -0.33}, "charges_of_unlike_sites_e": {"Cu1": -0.51, "Cu2": -0.45, "Zn1": -0.27, "Zn2": -0.39}, "mean_basin_volumes_Å3": {"Sr": 20.2, "Cu": 19.0, "Zn": 20.2}}, "structure": {"cell": {"a": 4.316, "b": 10.458, "c": 12.372}, "sites": [["Sr", "2a", 0, 0, 0], ["Sr", "4i", 0, 0, 0.3177], ["Cu", "2d", 0.5, 0, 0.5], ["Cu", "4h", 0, 0.2441, 0.5], ["Zn", "8l", 0, 0.2874, 0.1037], ["Zn", "8l", 0, 0.3127, 0.3101]], "relaxed_in": "r²SCAN", "starting_structure": "a calculated one from the Alexandria database"}, "ground_state": {"method": "r²SCAN", "program": "our DFT code", "energy_above_hull_meV_per_atom": 51, "magnetic_order": "none"}, "run_times": {"this_property": ["Our DFT code, r²SCAN single point with Bader charges (14 atoms, 324 k-points): 19 s on 16 vCPUs (Intel Xeon)."]}}